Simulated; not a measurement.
{"formula": "HgS", "space_group": "P3_221", "property": "second-order optical susceptibility", "method": {"name": "r²SCAN perturbation theory to third order, for the electrons at low frequency with the ions held, on the structure from r²SCAN+rVV10", "program": "The DFT code, with our own scripts for the figures over directions", "known_error": "In our tests on 17 crystals with gaps over 1.5 eV in r²SCAN, a main entry was typically 15% from the one measured with infrared light and at worst 3 times it, in NaNO₂, and small entries were far rougher."}, "notes": ["The response has local fields but no excitons, and keeps r²SCAN's own gap, which is about 1.7 eV on its k-mesh, though a mesh can miss the band edges.", "d is half of χ⁽²⁾, in Voigt's notation with x along a and z along c. Symmetry, and Kleinman's at low frequency, gives the entries that aren't listed, and all change sign in the inverted crystal.", "A powder's d is Kurtz and Perry's root mean square over orientations, which ignores phase matching. The largest d is a size, without its sign.", "The tests that give the known error had no compound of Hg.", "The values leave out spin–orbit coupling.", "The remaining notes are on the crystal's structure and ground state.", "The gap in r²SCAN+rVV10 is typically 20 to 30% too narrow, by our tests."], "structure": {"cell": {"a": 4.161, "c": 9.533}, "sites": [["Hg", "3a", 0.277, 0, "2/3"], ["S", "3b", 0.5075, 0, "1/6"]], "relaxed_in": "r²SCAN+rVV10", "starting_structure": "a measured one from the Crystallography Open Database"}, "values": {"powder_d_pm_per_V": 15.1, "largest_d_with_pump_and_harmonic_polarised_alike_pm_per_V": 21.8, "light_polarised_for_that_d": "along a", "d_pm_per_V": {"d11": -21.8}, "refractive_indices_for_light_polarised": {"across c": 2.659, "along c": 2.965}, "miller_ratio_pm_per_V": 0.051}, "measured": ["Measured: refractive index 2.814 (cinnabar, at 671 nm, in the basal plane).", "Measured: refractive index 3.201 (α, at 589 nm, along c, 298 K).", "Measured: refractive index 2.85 (cinnabar, single crystal, at 589 nm, in the basal plane).", "Measured: refractive index 2.85 (trigonal (32), at 10600 nm, along c, 293 K).", "Measured: refractive index 2.854 (red, trigonal, in the basal plane).", "Measured: refractive index 2.9 (trigonal, class 32, at 3390 nm, along c)."], "ground_state": {"method": "r²SCAN+rVV10", "program": "dft", "energy_above_hull_meV_per_atom": 0, "magnetic_order": "none"}, "notes_on_the_results": {"notes": ["Miller's ratio is the powder's d over the cube of the mean linear susceptibility. The run bounds its own numerical error at 0.07 pm/V in an entry of d."]}, "run_times": {"this_property": ["r²SCAN DFPT Raman tensors and χ⁽²⁾ with their ground state (6 atoms, 108 k-points, 864-point k-mesh for the field's response in a reduced basis): 27 min on 16 vCPUs (AMD EPYC)."]}}